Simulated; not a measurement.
{"step": "SiH3N(CH3)2* → SiH2N(CH3)2* + H*", "covered_by": "Cl*, 10 in the cell, or 8.7 a nm²", "face": "NiSi₂(111)", "about": "Part of a network of reactions for the thermal atomic layer deposition of NiSi2 on itself. The slab was cut from the crystal at rev-vdW-DF2's lattice (a = 5.437 Å), and is 10.9 Å thick, with its lowest 50% of atoms held and Si outermost. In rev-vdW-DF2 it had the lowest surface energy of 18 endings of 9 low-index faces that aren't polar, each in its smallest cell, at chemical potentials midway between those of the film's equilibria with its two neighbouring solids. In rev-vdW-DF2's tests of this slab with Cl, CO and an adatom, a finer k-mesh than the energies' moved an energy of adsorption by up to 0.02 eV (2.5%), a wider cell (where the site was the same) by 0.009 eV (1.1%), and more held layers by 0.01 eV (1.2%), where the percentages are of those energies' mean size.", "method": "Plane-wave PAW DFT in our DFT code. rev-vdW-DF2 made the structures and vibrations, from starts that learned potentials proposed, and r²SCAN+rVV10, optB88-vdW and RPBE are single points on those structures. optB88-vdW is close kin to rev-vdW-DF2, so their agreement shows little. RPBE has no dispersion, so it binds large fragments too weakly, to the slab and to each other. A star marks what is adsorbed. Energies are electronic, with no zero-point energy unless they say so. PET-MAD ran with D3 dispersion. The slab is Ni36Si72, with its lowest 54 atoms held, in a cell of 1.15 nm² by 30 Å, with a dipole correction. Its k-mesh is 2×2 shifted for structures and 3×3 shifted for energies, which are extrapolated from a Gaussian smearing of 0.2 eV. Each energy had a search for lower electronic states. rev-vdW-DF2's also tested for a magnet, and the other methods have spin only where it found one. In a bond or a structure the slab's atoms are marked (s) and the layer's (l), and z is from the slab's highest atom under the layer alone. Atoms count as bonded within 1.22 times the sum of their covalent radii plus 0.1 Å, and hollows of different stacking aren't told apart. Wavenumbers are with the slab held still, so by the reduced mass the stretch of a bond to one of its atoms is too low, by up to about half where that atom is much the lighter. The layer is held still too, so the stretch of a heavy atom's bond to one of its light atoms can be several times too low. The layer's copies are spectators, and whatever the equation names is added to them. Every structure has that same count, which stay whole on the slab but are arranged anew, and its energy is taken against the layer alone, as its own search arranged it, which needn't be the lowest way. What is added can squeeze the spectators into the rest of a small cell, which can cost more than on a wide face at this coverage. Only a metal atom that is added, bare or in a complex, may bond to spectators, and not if one of its ligands is their like. Any other bond to one counts as another species, and so as another step. Whether such a layer would form, or last at a process's temperature, isn't tested here. Each reactant and product is at its lowest found, in a cell of its own with the whole layer. But SiH3N(CH3)2* was sought by landing the free molecule, so a lower form may lie behind a barrier. A path may pass through such a form, and the values still count from the given one.", "the_layer_alone_in_rev-vdW-DF2": {"copies_by_their_bonds": {"Cl to 1 Si": 9, "Cl to 1 Ni and 1 Si": 1}, "it_rebuilds_the_face": "It moves atoms of the slab by up to about 1.0 Å."}, "search": "The learned potential PET-MAD began 18 scans and 40 guesses with the bonds half made, tried tops in 112 further arrangements of the spectators, and refined the lowest. DFT tried 3 of its lowest paths, and a lower one may exist. Moves between sites, of the spectators too, are taken to be faster than the step.", "known_errors": ["Against 15 barriers of small molecules on Ru, Rh, Ir and NiAl, derived from measurements (three are those of functionals that match molecular beams, one of them RPBE), the mean absolute error was 0.41 eV (46% of the mean size) in rev-vdW-DF2, 0.50 (55%) in r²SCAN+rVV10, 0.35 (39%) in optB88-vdW and 0.16 (18%) in RPBE. On average rev-vdW-DF2 put the 7 from the gas 0.56 eV (77%) too low, the 5 splittings on the surface 0.29 eV (31%) too low and the 3 recombinations 0.28 eV (22%) too high. In rev-vdW-DF2, 29 differences between them of over 0.2 eV (0.87 on average) were 58% off, and 86% had the right sign. So rev-vdW-DF2 missed our pass mark (0.2 eV and 25%, with differences under 50% off and 85% right in sign). RPBE met it. Trends between faces are barely tested. No measured case had a halogen, a precursor or a large ligand, or was on Mo or a silicide.", "That check is of clean faces. Among spectators only two values were checked, water's binding among O on Ru and CO's barrier to burning among O on Rh (with 0.44 of a layer, against the measured 0.5), and the mean absolute error was 0.18 eV (20% of the mean size) in rev-vdW-DF2, 0.33 (37%) in r²SCAN+rVV10, 0.18 (21%) in optB88-vdW and 0.27 (30%) in RPBE. These are too few for a pass.", "A lower arrangement may exist. A fragment that is no step's reactant has seldom had such a start.", "Of 161 random states and tops on covered faces, a search twice as long from another seed found one lower by over 0.1 eV for 29 (18%), by 1.12 eV at most, and only a higher one for 25. It found one for 1 of the 2 that had none.", "In 14 random cases with no spin in the narrower cells, VASP's r²SCAN+rVV10 gave the saddles' heights over their two ends within 0.008 eV of this program's on average (1.0% of their mean size), and 0.04 eV at worst."], "outcome": "The top is a saddle that was converged on DFT's forces, with a negative curvature along its mode. DFT relaxations from its two sides gave the structures before and after it. Those could stop at 0.05 eV/Å, so either may be a shelf and no true minimum.", "top_above_the_reactants_eV": {"covered": {"rev-vdW-DF2": 1.34, "r²SCAN+rVV10": 1.38, "optB88-vdW": 1.46, "RPBE": 2.31, "range": "0.97 eV, 60% of their mean size (0.12 eV without RPBE)"}, "clean": {"rev-vdW-DF2": 0.28, "r²SCAN+rVV10": 0.29, "optB88-vdW": 0.33, "RPBE": 0.32}}, "top_above_the_free_molecule_eV": {"covered": {"rev-vdW-DF2": 0.95, "r²SCAN+rVV10": 1.0, "optB88-vdW": 0.92, "RPBE": 2.5, "range": "1.58 eV, 118% of their mean size (0.08 eV without RPBE)", "signs": "agree"}, "clean": {"rev-vdW-DF2": -0.65, "r²SCAN+rVV10": -0.77, "optB88-vdW": -0.64, "RPBE": 0.48}}, "rise_of_the_top_from_the_clean_face_eV": {"rev-vdW-DF2": 1.61, "r²SCAN+rVV10": 1.77, "optB88-vdW": 1.56, "RPBE": 2.01, "range": "0.45 eV, 26% of their mean size (0.21 eV without RPBE)", "signs": "agree"}, "rates": {"about": "By transition-state theory, at kT/h over the highest in free energy of the top and the two sides, with no tunnelling, diffusion or count of equivalent paths. Where two fragments meet, a constant is per site, and is to be multiplied by both coverages. The adsorbate's atoms vibrate harmonically on a rigid slab, with imaginary modes and those under 50 cm⁻¹ raised to that, which understates the entropy of what is loosely bound. They leave out the layer's own vibrations and the entropy of its arrangements. The products apart have no energy here, so no rise to them is counted.", "°C": [200, 300, 400], "forward": {"rev-vdW-DF2_zero_point_change_to_the_top_eV": -0.04, "rev-vdW-DF2_prefactor_over_the_top_at_300_°C_per_s": "2.6e+11", "log10_rate_constant_per_s": {"rev-vdW-DF2": [-2.5, -0.1, 1.6], "r²SCAN+rVV10": [-2.9, -0.4, 1.4], "optB88-vdW": [-3.8, -1.1, 0.7], "RPBE": [-12.8, -8.6, -5.6], "range": [10.3, 8.5, 7.2], "range_without_RPBE": [1.3, 1.0, 0.9]}}, "from_the_gas": {"about": "Of an ideal gas that is trapped at every collision, and then either leaves or takes this step, on 15 sites a nm². It assumes a free way to where the path begins, which may be a ready hole in the layer, so the real chance may be orders of magnitude lower.", "collisions_per_site_and_s_at_10_Pa": [9300.0, 8500.0, 7800.0], "log10_chance_per_collision_if_the_way_in_is_free": {"rev-vdW-DF2": [-15.1, -13.2, -11.8], "r²SCAN+rVV10": [-15.6, -13.6, -12.2], "optB88-vdW": [-14.8, -12.9, -11.6], "RPBE": [-31.6, -26.8, -23.4], "range": [16.8, 13.9, 11.8], "range_without_RPBE": [0.8, 0.7, 0.6]}}}, "in_rev-vdW-DF2": {"apart": {"SiH3N(CH3)2*": "it lies clear of the slab", "H*": "H to 1 Ni and 1 Si"}, "along_the_path": {"before": {"eV_against_the_top_on_the_structures_mesh": -0.57, "parting_Si10–H11_Å": 1.63, "bonded": "H to 1 Si"}, "top": {"eV_against_the_top_on_the_structures_mesh": 0.0, "parting_Si10–H11_Å": 2.15, "bonded": "Si to 1 Si; H to 1 Si"}, "after": {"eV_against_the_top_on_the_structures_mesh": -0.45, "parting_Si10–H11_Å": 2.88, "bonded": "Si to 1 Si; H to 1 Ni and 1 Si"}}, "at_the_top": {"bonds_to_the_slab_Å": {"Si10–Si(s)": [2.74], "H11–Si(s)": [1.62]}, "own_bonds_Å": {"C1–N5": 1.46, "N5–C6": 1.46, "N5–Si10": 1.7, "Si10–H12": 1.48, "Si10–H13": 1.48}, "bader_charge_e": 0.03, "bader_charges_e": {"C1": 0.33, "N5": -1.45, "C6": 0.34, "Si10": 2.4}, "work_function_eV": {"the_layer_alone": 5.73, "with_it": 4.65}, "wavenumbers_cm-1": "853i 52 77 90 112 141 146 220 248 289 317 378 446 645 671 682 731 824 994 1048 1078 1129 1162 1279 1399 1424 1427 1438 1444 1470 1557 2198 2252 2913 2918 2961 2967 3034 3045", "to_the_nearest_spectators_Å": ["H2–Cl(l) 2.65", "H12–Cl(l) 2.71", "H13–Cl(l) 2.72"], "structure_Å": "C1 0.00 0.00 3.84; H2 0.96 0.19 3.34; H3 -0.67 0.85 3.65; H4 0.18 -0.07 4.92; N5 -0.59 -1.25 3.36; C6 -1.85 -1.58 4.02; H7 -1.69 -1.57 5.11; H8 -2.64 -0.85 3.78; H9 -2.19 -2.58 3.73; Si10 0.07 -2.15 2.08; H11 -0.95 -1.35 0.36; H12 1.52 -1.87 2.01; H13 -0.47 -3.52 2.10; Si(s) 0.10 -2.05 -0.66; Cl(l) 3.20 0.63 2.00; Cl(l) 4.10 -2.42 1.41; Cl(l) -2.33 -5.40 1.45"}}, "notes": ["SiH3N(CH3)2* is bound differently on the clean face (N to 1 Si), so the two faces' values are of unlike states.", "The two faces' tops are bound in unlike ways, so their difference includes a change of path.", "In RPBE the reactant lies above the free molecule at this structure, so barriers and rates from that state mean little there."], "notes_on_the_results": {"doubts": ["SiH3N(CH3)2*, with the layer, moves an atom of the slab by about 1.09 Å, so it doesn't simply lie on the face as that was cut.", "H*, with the layer, moves an atom of the slab by about 1.37 Å, so it doesn't simply lie on the face as that was cut.", "The top, with the layer, moves an atom of the slab by about 1.1 Å, so it doesn't simply lie on the face as that was cut."]}, "run_times": ["a search for a fragment's layers with the learned potential PET-MAD (126 atoms): 3,204 s on 16 vCPUs (AMD EPYC).", "anneals by molecular dynamics, and relaxations with a learned potential, and not DFT (118 atoms): 46 s on one shared H100.", "relaxations with a learned potential, and not DFT (118 atoms): 1 s on one shared H100.", "rev-vdW-DF2 relaxation of a slab in our DFT code, 3 runs (118 atoms): 58 to 117 s each on 16 vCPUs (AMD EPYC).", "rev-vdW-DF2 single point on a slab in our DFT code, with a search for lower electronic states, 4 runs (118 to 131 atoms): 28 to 426 s each on 16 vCPUs (AMD EPYC).", "a search for a fragment's poses with the learned potential PET-MAD (121 atoms): 1,033 s on 16 vCPUs (AMD EPYC).", "a search for a step's saddles with the learned potential PET-MAD, 2 runs (121 to 131 atoms): 1,225 to 3,277 s each on 16 vCPUs (AMD EPYC, Intel Xeon).", "a search for a fragment's poses among spectators with the learned potential PET-MAD (131 atoms): 936 s on 16 vCPUs (AMD EPYC).", "rev-vdW-DF2 search for a saddle and its ends in our DFT code, with the learned potential PET-MAD choosing the steps (131 atoms): 1,858 s on 16 vCPUs (AMD EPYC).", "r²SCAN+rVV10 single point on a slab in our DFT code, with a search for lower electronic states, 2 runs (118 to 131 atoms): 213 to 335 s each on 16 vCPUs (AMD EPYC, Intel Xeon).", "optB88-vdW single point on a slab in our DFT code, with a search for lower electronic states, 2 runs (118 to 131 atoms): 97 to 100 s each on 16 vCPUs (AMD EPYC, Intel Xeon).", "RPBE single point on a slab in our DFT code, with a search for lower electronic states, 2 runs (118 to 131 atoms): 67 to 77 s each on 16 vCPUs (AMD EPYC, Intel Xeon).", "rev-vdW-DF2 force constants of an adsorbate by finite differences in our DFT code, 3 runs (131 atoms): 546 to 1,779 s each on 16 vCPUs (AMD EPYC, Intel Xeon)."]}